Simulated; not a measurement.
{"formula": "C11H9N3O2", "space_group": "P2_1", "property": "spin–orbit splittings at the band edges", "method": {"name": "r²SCAN with spin–orbit coupling", "program": "dft", "known_error": "In our tests on 11 semiconductors with no atom heavier than tellurium, r²SCAN's split-off energies were typically 5% under the measured ones (in Carrier and Wei, arXiv:cond-mat/0403409), while its gaps are usually too narrow, and its spin splittings have had only one test against measurement (Sakano et al., arXiv:1205.3005)."}, "notes": ["The bands, and so the gap, were made self-consistent with spin–orbit coupling, with no atom moved.", "Coordinates of k are in the reciprocal axes of the conventional cell."], "caution": "The crystal's structure or ground state is in some doubt; see the notes after the results.", "structure": {"cell": {"a": 6.341, "b": 3.744, "c": 19.506, "beta": 93.17}, "sites": [["C", "2a", 0.005, 0, 0.2404], ["C", "2a", 0.0623, 0.9171, 0.1166], ["C", "2a", 0.0876, 0.1569, 0.3062], ["C", "2a", 0.1346, 0.0448, 0.1812], ["C", "2a", 0.1887, 0.943, 0.0612], ["C", "2a", 0.2893, 0.3316, 0.3102], ["C", "2a", 0.3096, 0.505, 0.5748], ["C", "2a", 0.3359, 0.2061, 0.1897], ["C", "2a", 0.3902, 0.0935, 0.0702], ["C", "2a", 0.4083, 0.3504, 0.2551], ["C", "2a", 0.4629, 0.2243, 0.1334], ["H", "2a", 0.093, 0.2953, 0.8885], ["H", "2a", 0.0828, 0.8151, 0.5284], ["H", "2a", 0.1331, 0.8417, 0.0113], ["H", "2a", 0.2651, 0.3819, 0.6785], ["H", "2a", 0.3088, 0.7418, 0.4826], ["H", "2a", 0.3418, 0.4468, 0.3591], ["H", "2a", 0.3816, 0.8445, 0.8595], ["H", "2a", 0.4907, 0.1074, 0.0271], ["H", "2a", 0.4391, 0.9807, 0.742], ["O", "2a", 0.1654, 0.3347, 0.7641], ["O", "2a", 0.483, 0.3583, 0.5761], ["N", "2a", 0.0128, 0.6525, 0.6365], ["N", "2a", 0.1983, 0.4969, 0.6348], ["N", "2a", 0.2123, 0.6661, 0.5202]], "relaxed_in": "r²SCAN+rVV10", "starting_structure": "a measured one from the Crystallography Open Database"}, "values": {"r²SCAN_gap_without_the_coupling_eV": 1.7, "r²SCAN_gap_with_the_coupling_eV": 1.7, "valence_top_at": "zone-boundary point k = (0, 0.5, 0.5)", "conduction_bottom_at": "zone-boundary point k = (0.5, 0.5, 0)", "valence_spin_splitting_meV": 0, "conduction_spin_splitting_meV": 0}, "ground_state": {"method": "r²SCAN+rVV10", "program": "dft", "energy_above_hull_meV_per_atom": 230, "magnetic_order": "none"}, "notes_on_the_results": {"notes": ["Without the coupling, neither edge is a threefold level that lies clear of the other bands, so no split-off energy is given.", "Spins at the valence edge: the band's two branches lie within 1 meV of each other. At the zone-boundary point k = (0, 0.5, 0.5) the level is fourfold, or nearly, so no one linear coefficient describes it.", "Spins at the conduction edge: the band's two branches lie within 1 meV of each other. At the zone-boundary point k = (0.5, 0.5, 0) the level is fourfold, or nearly, so no one linear coefficient describes it.", "The remaining notes are on the crystal's structure and ground state.", "Its volume ends 6% smaller than in the measured structure from which it began. The calculation leaves out thermal and zero-point expansion.", "In our tests on crystals of molecules, so narrow a gap in r²SCAN+rVV10 was typically 25 to 40% narrower than HSE06's, which may itself be too narrow."]}, "run_times": {"this_property": ["r²SCAN single point (50 atoms, 18 k-points): 26 s on 4 vCPUs (Intel Xeon).", "r²SCAN single point (50 atoms, 80 k-points): 17 s on 16 vCPUs (AMD EPYC).", "r²SCAN single point with band energies, 2 runs (50 atoms, 18 k-points): 16 s (bands at 33 k-points) and 19 s (bands at 68 k-points) on 16 vCPUs (AMD EPYC).", "r²SCAN+SOC single point with band energies (50 atoms, 18 k-points, with a search for the band edges over many further k-points): 2.0 min on 16 vCPUs (AMD EPYC).", "Together these used 47 vCPU-minutes."]}}